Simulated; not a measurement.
{"formula": "Zr5Al11", "space_group": "P4mm", "property": "optical response and colour of a metal", "method": {"name": "r²SCAN", "program": "dft", "known_error": "In our tests on 21 metals, its reflectance near 633 nm missed the measured one by 4 percentage points in the median, but by 19 to 28 in copper, TiN and AuAl₂, and in an earlier test by 38 in VN."}, "notes": ["The spectrum is that of independent particles, without local fields or spin–orbit coupling. The free electrons' damping isn't calculated, but taken as 0.1 eV. The transitions between bands are smeared by 0.1 eV, and their lifetimes, which would smooth peaks and dips, are left out.", "A reflectance is a flat surface's at normal incidence, and the colour is that of its mirror reflection in daylight. They and ε are means over polarisations. The film is free-standing and has that mean ε, and the sunlight is AM1.5G. The sphere is far smaller than the wavelength, and a value for a range is a mean over photon energy.", "The lowest plasmon is taken as the first energy at which ε₁ rises through zero with an ε₂ under 2, or under 5 if that zero is sharp. The strongest peak of energy loss can lie far higher. Over 8 eV ε₁ often grazes zero, so the plasmon can be many eV wide, and another zero could have counted. Its energy hasn't been tested against measurement."], "structure": {"cell": {"a": 4.07, "c": 17.134}, "sites": [["Zr", "1a", 0, 0, 0], ["Zr", "1a", 0, 0, 0.2371], ["Zr", "1a", 0, 0, 0.4791], ["Zr", "1b", 0.5, 0.5, 0.4977], ["Zr", "1b", 0.5, 0.5, 0.7379], ["Al", "1a", 0, 0, 0.7424], ["Al", "1b", 0.5, 0.5, 0.2393], ["Al", "1b", 0.5, 0.5, 0.9902], ["Al", "2c", 0.5, 0, 0.1167], ["Al", "2c", 0.5, 0, 0.3613], ["Al", "2c", 0.5, 0, 0.6169], ["Al", "2c", 0.5, 0, 0.8679]], "relaxed_in": "r²SCAN", "starting_structure": "a guess, made by putting other elements into another crystal's structure, and relaxing or resizing it with learned potentials"}, "values": {"unscreened_plasma_energy_of_free_electrons_eV": 3.38, "least_unscreened_plasma_energy_over_polarisations_eV": 1.91, "polarisation_of_plasmon_and_onset": "across c", "lowest_plasmon_eV": 16.4, "interband_onset_eV": null, "reflectance_percent": {"450 nm": 53, "550 nm": 55, "633 nm": 56, "650 nm": 56}, "permittivity_at_633_nm": {"ε1": 3.9, "ε2": 27}, "interband_ε2": {"0.5 eV": 48, "0.75 eV": 41, "1 eV": 37, "1.25 eV": 28, "1.5 eV": 26, "2 eV": 27, "3 eV": 19, "5 eV": 13}, "colour_CIELAB": {"L*": 79, "a*": 1, "b*": 2, "C*": 2}, "sunlight_absorbed_by_an_opaque_piece_percent": 43, "daylight_through_a_10_nm_film_percent": 18, "width_of_hyperbolic_range_eV": 0.0, "absorption_of_a_small_sphere_in_water_um2_per_um3": {"400 to 700 nm": 11, "700 to 1350 nm": 4.4}, "mean_interband_ε2_from_800_to_2500_nm": 35}, "ground_state": {"method": "r²SCAN", "program": "dft", "energy_above_hull_meV_per_atom": 81, "magnetic_order": "none"}, "notes_on_the_results": {"notes": ["The free electrons' plasma energy is 3.38 eV (3.9 across c and 1.9 along c). The plasmon is given for light polarised across c, where the crystal conducts best. That polarisation's ε₁ first rises through zero at 0.89 eV, but with an ε₂ of 34 that is too damped to count as a plasmon. The lowest zero that is sharp, or has little loss, is the plasmon at 16.40 eV.", "For light polarised across c, the ε₂ of the transitions between bands is already over 1 at 0.3 eV, the lowest energy that is looked at, so no onset is given. A clear window, in which it stays under 1 just above the plasmon, is looked for only where the plasmon lies under 5 eV.", "At 633 nm, depending on the polarisation, it reflects 55% across c and 59% along c, a contrast of 5 points by the unrounded values.", "The absorption of a small sphere of it in water has no strong, clear peak between 0.5 and 5 eV, but rises to 40 μm² per μm³ by 5 eV. The sphere's plasmon needs ε₁ near −3.5 and a small ε₂.", "From 1.78 eV to 3.35 eV, ε₁ is negative for one polarisation and positive for another, and that is the widest of several such stretches. But to count as hyperbolic it has to be larger in size than ε₂ in both, and no such range is 0.05 eV wide. Within that stretch it comes nearest at 2.69 eV, where ε is 2.3 + 20i across c and −2.3 + 20i along c."]}, "run_times": {"this_property": ["r²SCAN single point with independent-particle optics (16 atoms, 256 k-points, 128-point k-mesh for the optics, 158 bands, k·p interpolation between the k-points): 1.8 min on 4 vCPUs (AMD EPYC)."]}}